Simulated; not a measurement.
{"formula": "CuAgSn", "space_group": "F-43m", "property": "plasma frequency and Fermi velocity", "method": {"name": "r²SCAN", "program": "The DFT code and BoltzTraP2 26.3.1", "known_error": "In our tests on 28 metals, its plasma frequencies missed the measured ones by 13% in the median and were mostly too high, most of all in the magnets Fe and FeSn, at 1.7 and 2.6 times the measured."}, "notes": ["BoltzTraP2 interpolated the bands from 120 irreducible k-points. The sums over the Fermi surface are at 300 K, without spin–orbit coupling. The plasma frequency is Drude's, unscreened. All electrons are taken to have one mean free path λ, which isn't calculated. Correlations that make electrons heavier are left out.", "The remaining notes are on the crystal's structure and ground state.", "r²SCAN puts grey tin, the reference for Sn, about 0.1 eV per atom too far below white tin, the metal (against the real difference in Mehl et al., arXiv:2010.07168). So a metal's formation energy can be about 0.1 eV too high for each Sn atom, as our fit to measured intermetallics also finds, with a wide scatter. That changes its energy above the hull only where elemental Sn is a competing phase."], "values": {"plasma_frequency_eV": 8.37, "rms_fermi_velocity_1e5_m_per_s": 12.1, "resistivity_times_mean_free_path_1e-16_ohm_m2": 8.6}, "structure": {"cell": {"a": 6.124}, "sites": [["Cu", "4a", 0, 0, 0], ["Ag", "4c", 0.25, 0.25, 0.25], ["Sn", "4d", 0.75, 0.75, 0.75]], "relaxed_in": "r²SCAN", "starting_structure": "a calculated one from the Open Quantum Materials Database"}, "ground_state": {"method": "r²SCAN", "program": "dft", "energy_above_hull_meV_per_atom": 86, "magnetic_order": "none"}, "notes_on_the_results": {"notes": ["On their own k-mesh, these sums have 0.35 states per eV and atom at the Fermi level."]}, "run_times": {"this_property": ["r²SCAN single point with band energies, 3 runs (3 atoms, 9×9×9 k-mesh): from 9 s (bands at 56 k-points) to 17 s (bands at 320 k-points) on 4 vCPUs (AMD EPYC), summing to 37 s.", "BoltzTraP2, band interpolation and Boltzmann transport, 2 runs (3 atoms, 3 bands): 7 s (56 irreducible k-points) and 7 s (120 irreducible k-points) on 4 vCPUs (AMD EPYC).", "Together these used 3.4 vCPU-minutes."]}}